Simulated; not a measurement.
{"formula": "Al2AmCl8", "space_group": "P2/c", "property": "Bader charges", "method": {"name": "r²SCAN+rVV10, with Bader's analysis of the density", "program": "our DFT code", "known_error": "In our tests on over 100 crystals, our DFT code's and VASP's mean charges of an element differed by 0.01 e in the median, and by about 0.3 e at most, in perchlorates, where our DFT code's match a calculation with all the electrons."}, "notes": ["A Bader charge is not an oxidation state: in a salt it's usually smaller, and in an alloy it also counts how the atoms share the space.", "Our own script averages the atoms' charges, and gives any maximum of the density on a bond between two like atoms of a non-metal or metalloid to those atoms.", "The values leave out spin–orbit coupling.", "The remaining notes are on the crystal's structure and ground state.", "Nearly all the compounds of Am from which the hull is built are copies of like elements' compounds, so a missing competing phase is likelier than usual.", "In our tests against measurement, r²SCAN bound trivalent americium too weakly, by about 0.8 eV for each Am atom, and tetravalent by 0.4. So it can make americium divalent where it really isn't.", "r²SCAN puts the filled 5f levels of americium too high and the empty ones too low, so the real gap may be much wider than r²SCAN's, as it was by 1.5 to 2 eV in our tests of three dioxides.", "With spin–orbit coupling a gap in r²SCAN+rVV10 is usually too narrow, so it needn't be nearer the real one than the gap without.", "r²SCAN+rVV10 can choose the wrong magnetic order, or give one to a crystal that really has none."], "caution": "The crystal's structure or ground state is in some doubt; see the notes after the results.", "values": {"mean_charges_e": {"Al": 2.46, "Am": 1.58, "Cl": -0.81}, "mean_basin_volumes_Å3": {"Al": 4.5, "Am": 22.8, "Cl": 32.3}}, "structure": {"cell": {"a": 6.673, "b": 6.924, "c": 12.782, "beta": 92.19}, "sites": [["Al", "4g", 0.1809, 0.2448, 0.4135], ["Am", "2e", 0, 0.6695, 0.25], ["Cl", "4g", 0.1248, 0.3306, 0.1184], ["Cl", "4g", 0.2648, 0.0065, 0.8271], ["Cl", "4g", 0.233, 0.1727, 0.5757], ["Cl", "4g", 0.3515, 0.4928, 0.3678]], "relaxed_in": "r²SCAN+rVV10", "starting_structure": "a guess, made by putting other elements into another crystal's structure, with its cell estimated from like compounds, by learned potentials and a fit to DFT's volumes"}, "ground_state": {"method": "r²SCAN+rVV10", "program": "our DFT code", "energy_above_hull_meV_per_atom": 1, "magnetic_order": "ferromagnetic", "kind_of_order_is_decided_in_this_method": false}, "notes_on_the_results": {"notes": ["The remaining notes are on the crystal's structure and ground state.", "The magnetic order is undecided, since the lowest states are too close to rank with confidence.", "The gap depends on the order: in r²SCAN+rVV10 and on the same k-points, another state, with opposed spins and no net moment, has a gap that is 0.09 eV wider."]}, "run_times": {"this_property": ["Our DFT code, r²SCAN+rVV10 single point with Bader charges (22 atoms, 64 k-points, spin-polarised): 48 s on 16 vCPUs (AMD EPYC)."]}}